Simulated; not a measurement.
{"material": "amorphous BaHfO₃ on Ge", "family": "amorphous insulators on silicon, germanium and other cubic channels", "design": {"channel": "Ge", "host": "Ba", "guest": "Hf", "share": 0.5, "nitrogen": 0}, "what": "one periodic stack of amorphous BaHfO₃ and Ge(001), with two interfaces", "formula": "Ba23Hf23Ge88O85", "method": "A stack is periodic, with two abrupt interfaces on Ge(001), and has no native oxide, interlayer, hydrogen or fixed charge. The insulator has just enough extra anions to take the electrons of the faces' cut bonds. The insulator was melted and quenched between the faces by the learned potential PET-MAD, with every mass set to 25 u, under restraints that keep the channel whole, its back bonds free of anions, the anions apart and the film unpolarised. Then r²SCAN relaxed it for up to about eight steps at one k-point, with the channel's inner planes held, and lined up the two sides by the potentials at their atoms. The insulator's edges are medians over 6 cells of the glass alone, which PET-MAD quenched and r²SCAN relaxed. They are from PBE0 with 1/ε∞ of exact exchange, in one snapshot of PET-MAD's zero-point and 300 K vibrations. The channel's edges are HSE06's at r²SCAN's lattice, with the valence edge raised as spin–orbit coupling raises r²SCAN's. The code is our DFT code, but for the channel's lattice and spin–orbit shift and the glass's ε∞, which are VASP's.", "check_against_measurements": {"summary": "This method failed its check, against internal photoemission from one group on 12 channels and photoemission from seven groups on silicon. Between channels, a change in the insulator's conduction edge over the channel's valence edge was 0.68 eV off (root mean square), where 0.5 was allowed and predicting no change gives 0.70. A change of insulator was 0.69 eV off for electrons, against 0.64, and 0.87 for holes, against 0.92. Without silica, both were about twice as far off as predicting no change. Against internal photoemission, the conduction edges of insulators other than silica lay 0.5 eV too low on silicon, on average, and 0.5 eV too high on germanium. Barriers for holes were 0.7 eV too high on average, and Al₂O₃'s and HfO₂'s on silicon 0.9 to 2.3 eV too high. Nine of the alloy channels weren't compared, SiGe among them. The channel's gap, which the barrier for electrons subtracts, is unchecked, as are the density, the permittivity and the bonds.", "properties": {}}, "caveats": ["The potential feels no long-range field, and it sets where the ions near the interface end up, and so the interface's dipole. Melting eight pairs again in r²SCAN moved their mean barriers by up to 0.7 eV, and the standard errors leave that out.", "A stack has a gap if r²SCAN gives it over 0.3 eV at its one k-point. The others are averaged in, and the mean is unsound if they are the majority.", "By our own rule, a cell is partly crystallised if its cations' strongest Bragg peak is over half a perfect crystal's. Glassy ones have 0.15 to 0.4 of it, and some lie between.", "The hybrid's gaps of these glasses can miss those of real films by about 2 eV either way. Silica's is 9.9 eV against a measured 8.9 (Afanas'ev and Stesmans, 2000)."], "against_photoemission": "This very pair wasn't compared. In the check's HfO₂ on Ge, the insulator's conduction edge over the channel's valence edge is 0.52 eV above one group's measured value, and the barrier for holes is within 0.1 eV of what follows from that group's gap of the insulator. In the check's Hf₂La₂O₇ on Ge, the insulator's conduction edge over the channel's valence edge is 0.71 eV above one group's measured value, and the barrier for holes is 0.65 eV below what follows from that group's gap of the insulator. This design may miss by another amount.", "this_stack": {"electron_barrier_ev": 3.358, "hole_barrier_ev": 1.57, "r2scan_gap_at_one_k_point_ev": 0.119}, "mean_of_all_stacks": {"electron_barrier_ev": 2.449, "hole_barrier_ev": 2.478, "percent_with_a_gap": 90.0}, "partly_crystallised": false, "strongest_bragg_peak_of_the_cations": 0.178, "mean_atom_of_the_channel_faces": {"bonds_to_insulator_anions": 1.938, "bonds_to_insulator_cations": 0.0, "bonds_along_the_face": 0.0, "share_with_under_four_bonds": 0.062}, "largest_force_left_ev_angstrom": 0.131, "quench_ps": 13.8, "structure_from_learned_potential": {"lattice_angstrom": [[11.361, 0.0, 0.0], [0.0, 11.361, 0.0], [0.0, 0.0, 35.372]], "sites_fractional": [["Ge", 0.9973, 0.9786, 0.4033], ["Ge", 0.2502, 0.2713, 0.3941], ["Ge", 0.9967, 0.4924, 0.4119], ["Ge", 0.2727, 0.7491, 0.4013], ["Ge", 0.4758, 0.9819, 0.407], ["Ge", 0.7879, 0.2634, 0.4042], ["Ge", 0.4833, 0.4752, 0.4015], ["Ge", 0.7718, 0.7784, 0.4052], ["Ge", 0.1116, 0.3924, 0.3591], ["Ge", 0.3706, 0.1195, 0.363], ["Ge", 0.128, 0.8629, 0.3624], ["Ge", 0.3839, 0.6189, 0.3594], ["Ge", 0.6346, 0.3676, 0.3649], ["Ge", 0.8897, 0.1247, 0.362], ["Ge", 0.6284, 0.8846, 0.3643], ["Ge", 0.8785, 0.6215, 0.3671], ["Ge", 0.0034, 0.2518, 0.3206], ["Ge", 0.2473, 0.9957, 0.3223], ["Ge", 0.9969, 0.7441, 0.3228], ["Ge", 0.2505, 0.5029, 0.3204], ["Ge", 0.5023, 0.2467, 0.3238], ["Ge", 0.7529, 0.0053, 0.3228], ["Ge", 0.5063, 0.7548, 0.3226], ["Ge", 0.7499, 0.5022, 0.324], ["Ge", 0.125, 0.125, 0.281], ["Ge", 0.375, 0.375, 0.281], ["Ge", 0.125, 0.625, 0.281], ["Ge", 0.375, 0.875, 0.281], ["Ge", 0.625, 0.125, 0.281], ["Ge", 0.875, 0.375, 0.281], ["Ge", 0.625, 0.625, 0.281], ["Ge", 0.875, 0.875, 0.281], ["Ge", 0.0, 0.0, 0.2409], ["Ge", 0.25, 0.25, 0.2409], ["Ge", 0.0, 0.5, 0.2409], ["Ge", 0.25, 0.75, 0.2409], ["Ge", 0.5, 0.0, 0.2409], ["Ge", 0.75, 0.25, 0.2409], ["Ge", 0.5, 0.5, 0.2409], ["Ge", 0.75, 0.75, 0.2409], ["Ge", 0.125, 0.375, 0.2007], ["Ge", 0.375, 0.125, 0.2007], ["Ge", 0.125, 0.875, 0.2007], ["Ge", 0.375, 0.625, 0.2007], ["Ge", 0.625, 0.375, 0.2007], ["Ge", 0.875, 0.125, 0.2007], ["Ge", 0.625, 0.875, 0.2007], ["Ge", 0.875, 0.625, 0.2007], ["Ge", 0.0, 0.25, 0.1606], ["Ge", 0.25, 0.0, 0.1606], ["Ge", 0.0, 0.75, 0.1606], ["Ge", 0.25, 0.5, 0.1606], ["Ge", 0.5, 0.25, 0.1606], ["Ge", 0.75, 0.0, 0.1606], ["Ge", 0.5, 0.75, 0.1606], ["Ge", 0.75, 0.5, 0.1606], ["Ge", 0.125, 0.125, 0.1204], ["Ge", 0.375, 0.375, 0.1204], ["Ge", 0.125, 0.625, 0.1204], ["Ge", 0.375, 0.875, 0.1204], ["Ge", 0.625, 0.125, 0.1204], ["Ge", 0.875, 0.375, 0.1204], ["Ge", 0.625, 0.625, 0.1204], ["Ge", 0.875, 0.875, 0.1204], ["Ge", 0.0015, 0.9958, 0.0814], ["Ge", 0.2483, 0.2556, 0.0798], ["Ge", 0.9984, 0.5012, 0.0788], ["Ge", 0.2574, 0.7479, 0.0811], ["Ge", 0.4952, 0.0013, 0.0806], ["Ge", 0.7503, 0.2545, 0.0797], ["Ge", 0.508, 0.4959, 0.0783], ["Ge", 0.7523, 0.7506, 0.08], ["Ge", 0.1286, 0.3824, 0.038], ["Ge", 0.3814, 0.1381, 0.041], ["Ge", 0.1365, 0.8783, 0.0432], ["Ge", 0.3902, 0.6326, 0.0407], ["Ge", 0.6483, 0.3899, 0.0352], ["Ge", 0.8716, 0.1181, 0.0434], ["Ge", 0.618, 0.8711, 0.0427], ["Ge", 0.8791, 0.6311, 0.0378], ["Ge", 0.0026, 0.2346, 0.0052], ["Ge", 0.2307, 0.0322, 0.0048], ["Ge", 0.039, 0.7335, 0.0033], ["Ge", 0.2564, 0.5245, 0.001], ["Ge", 0.534, 0.2392, 0.0027], ["Ge", 0.7264, 0.009, 0.0051], ["Ge", 0.5191, 0.7434, 0.9967], ["Ge", 0.7474, 0.5471, 0.989], ["O", 0.8185, 0.3805, 0.8908], ["O", 0.8176, 0.2181, 0.614], ["O", 0.5316, 0.9164, 0.7411], ["O", 0.6251, 0.6456, 0.6681], ["O", 0.0489, 0.3555, 0.5693], ["O", 0.0753, 0.1521, 0.5164], ["Ba", 0.8242, 0.0026, 0.6412], ["O", 0.7832, 0.1416, 0.7017], ["O", 0.4552, 0.4705, 0.6965], ["O", 0.1835, 0.9874, 0.8876], ["Ba", 0.8398, 0.4264, 0.7791], ["O", 0.3699, 0.0815, 0.566], ["O", 0.072, 0.0128, 0.4446], ["O", 0.6994, 0.7588, 0.4475], ["O", 0.2815, 0.0178, 0.712], ["O", 0.262, 0.2287, 0.9245], ["O", 0.3859, 0.8532, 0.415], ["Hf", 0.5212, 0.9677, 0.8022], ["O", 0.6171, 0.8296, 0.8124], ["Ba", 0.9793, 0.0839, 0.7373], ["O", 0.3115, 0.483, 0.9568], ["O", 0.8486, 0.7652, 0.8936], ["O", 0.8192, 0.492, 0.7066], ["O", 0.6701, 0.3851, 0.6606], ["Hf", 0.8435, 0.5809, 0.8876], ["O", 0.7218, 0.1696, 0.8969], ["O", 0.0489, 0.8153, 0.7721], ["Ba", 0.5389, 0.6155, 0.8169], ["O", 0.1961, 0.5458, 0.7118], ["Hf", 0.1449, 0.9307, 0.6695], ["O", 0.4939, 0.1764, 0.7261], ["Ba", 0.4827, 0.9343, 0.6099], ["O", 0.6421, 0.0926, 0.7785], ["O", 0.7548, 0.929, 0.9625], ["Hf", 0.3516, 0.4951, 0.7417], ["Hf", 0.1995, 0.4514, 0.5723], ["O", 0.1847, 0.5307, 0.62], ["O", 0.4866, 0.2428, 0.8843], ["O", 0.147, 0.6325, 0.9829], ["O", 0.3555, 0.909, 0.7833], ["Ba", 0.3262, 0.6477, 0.6589], ["O", 0.0431, 0.2302, 0.89], ["Hf", 0.8884, 0.8847, 0.9305], ["O", 0.6239, 0.6388, 0.9798], ["O", 0.2556, 0.9891, 0.9583], ["O", 0.9509, 0.2949, 0.7284], ["Hf", 0.4115, 0.2594, 0.5559], ["O", 0.3683, 0.3669, 0.4087], ["Ba", 0.1497, 0.1084, 0.5847], ["Ba", 0.4986, 0.7378, 0.4739], ["Ba", 0.7303, 0.999, 0.4828], ["O", 0.7707, 0.3598, 0.5555], ["O", 0.6754, 0.0243, 0.5894], ["Ba", 0.1021, 0.4318, 0.9269], ["O", 0.9488, 0.3734, 0.6521], ["O", 0.6703, 0.3479, 0.7379], ["Hf", 0.8952, 0.3713, 0.5962], ["O", 0.2439, 0.6874, 0.4456], ["Ba", 0.258, 0.7926, 0.927], ["O", 0.4224, 0.1607, 0.7937], ["Ba", 0.9063, 0.2943, 0.4982], ["Ba", 0.1451, 0.3352, 0.6757], ["Hf", 0.4317, 0.0323, 0.5132], ["Ba", 0.3002, 0.1791, 0.8497], ["Hf", 0.6011, 0.7676, 0.7094], ["O", 0.5498, 0.2891, 0.5894], ["O", 0.0078, 0.5575, 0.8767], ["Ba", 0.4783, 0.2574, 0.6581], ["O", 0.7639, 0.5843, 0.8387], ["Hf", 0.8817, 0.2241, 0.9115], ["O", 0.5759, 0.0578, 0.6647], ["Ba", 0.1437, 0.768, 0.5021], ["Hf", 0.3128, 0.1519, 0.7493], ["Hf", 0.5631, 0.2642, 0.7747], ["Hf", 0.6398, 0.5016, 0.7033], ["Ba", 0.534, 0.0388, 0.9166], ["O", 0.327, 0.2047, 0.5025], ["O", 0.5486, 0.4583, 0.8949], ["O", 0.9989, 0.848, 0.6584], ["O", 0.1711, 0.57, 0.531], ["Hf", 0.1291, 0.6681, 0.7512], ["O", 0.6272, 0.1178, 0.9872], ["O", 0.9491, 0.0462, 0.9218], ["O", 0.9316, 0.2815, 0.9632], ["O", 0.2503, 0.5983, 0.7849], ["Hf", 0.1409, 0.1061, 0.9241], ["O", 0.4937, 0.5272, 0.4471], ["Ba", 0.2884, 0.4435, 0.4765], ["O", 0.844, 0.5359, 0.6049], ["O", 0.108, 0.1277, 0.9868], ["Hf", 0.6327, 0.0515, 0.7159], ["O", 0.8117, 0.1288, 0.5294], ["O", 0.66, 0.6384, 0.7456], ["O", 0.8868, 0.3768, 0.4216], ["O", 0.2673, 0.9667, 0.4971], ["O", 0.0748, 0.0923, 0.6697], ["O", 0.4531, 0.8109, 0.9587], ["O", 0.1834, 0.2461, 0.4381], ["O", 0.4846, 0.2894, 0.9603], ["Hf", 0.3608, 0.8576, 0.7282], ["O", 0.281, 0.3188, 0.7353], ["Ba", 0.1343, 0.4587, 0.8244], ["O", 0.7285, 0.8872, 0.7064], ["Hf", 0.6972, 0.1804, 0.5676], ["O", 0.1749, 0.1248, 0.7832], ["O", 0.4615, 0.4212, 0.7794], ["O", 0.0011, 0.5765, 0.7727], ["O", 0.5535, 0.1614, 0.5267], ["O", 0.6588, 0.3237, 0.8205], ["Ba", 0.17, 0.9241, 0.8175], ["Ba", 0.6326, 0.5005, 0.5958], ["Ba", 0.8244, 0.7542, 0.79], ["O", 0.4555, 0.8262, 0.679], ["O", 0.7601, 0.1867, 0.4449], ["O", 0.282, 0.2901, 0.597], ["O", 0.0138, 0.8108, 0.9602], ["O", 0.4167, 0.6807, 0.7366], ["O", 0.8253, 0.551, 0.9468], ["O", 0.5043, 0.8853, 0.528], ["Ba", 0.9432, 0.6227, 0.6598], ["O", 0.2354, 0.9197, 0.6243], ["O", 0.8807, 0.8863, 0.4215], ["Hf", 0.1851, 0.1148, 0.4789], ["O", 0.3656, 0.4284, 0.5444], ["Hf", 0.4022, 0.3727, 0.9155], ["O", 0.4546, 0.9944, 0.8533], ["Hf", 0.826, 0.3163, 0.6882], ["Hf", 0.6444, 0.3229, 0.875], ["O", 0.2806, 0.4227, 0.8779], ["O", 0.5062, 0.0125, 0.4545], ["O", 0.2028, 0.7916, 0.7079]]}, "structure_after_r2scan": {"lattice_angstrom": [[11.361, 0.0, 0.0], [0.0, 11.361, 0.0], [0.0, 0.0, 35.372]], "sites_fractional": [["Ge", 0.9905, 0.979, 0.401], ["Ge", 0.2466, 0.2691, 0.3938], ["Ge", 0.9887, 0.4861, 0.414], ["Ge", 0.2661, 0.7444, 0.4], ["Ge", 0.4724, 0.9757, 0.4059], ["Ge", 0.7805, 0.2573, 0.4041], ["Ge", 0.4813, 0.4725, 0.4], ["Ge", 0.7699, 0.7746, 0.4039], ["Ge", 0.1068, 0.3917, 0.3592], ["Ge", 0.3687, 0.118, 0.3625], ["Ge", 0.1241, 0.8624, 0.3613], ["Ge", 0.3797, 0.617, 0.3579], ["Ge", 0.6325, 0.3659, 0.3635], ["Ge", 0.8839, 0.124, 0.3604], ["Ge", 0.626, 0.8813, 0.3626], ["Ge", 0.8787, 0.618, 0.3655], ["Ge", 0.0017, 0.251, 0.3204], ["Ge", 0.2464, 0.9939, 0.322], ["Ge", 0.9948, 0.7428, 0.3221], ["Ge", 0.2474, 0.4986, 0.3202], ["Ge", 0.5001, 0.2456, 0.3233], ["Ge", 0.7509, 0.0028, 0.3219], ["Ge", 0.5037, 0.7523, 0.3219], ["Ge", 0.7497, 0.5007, 0.3234], ["Ge", 0.125, 0.125, 0.281], ["Ge", 0.375, 0.375, 0.281], ["Ge", 0.125, 0.625, 0.281], ["Ge", 0.375, 0.875, 0.281], ["Ge", 0.625, 0.125, 0.281], ["Ge", 0.875, 0.375, 0.281], ["Ge", 0.625, 0.625, 0.281], ["Ge", 0.875, 0.875, 0.281], ["Ge", 0.0, 0.0, 0.2409], ["Ge", 0.25, 0.25, 0.2409], ["Ge", 0.0, 0.5, 0.2409], ["Ge", 0.25, 0.75, 0.2409], ["Ge", 0.5, 0.0, 0.2409], ["Ge", 0.75, 0.25, 0.2409], ["Ge", 0.5, 0.5, 0.2409], ["Ge", 0.75, 0.75, 0.2409], ["Ge", 0.125, 0.375, 0.2007], ["Ge", 0.375, 0.125, 0.2007], ["Ge", 0.125, 0.875, 0.2007], ["Ge", 0.375, 0.625, 0.2007], ["Ge", 0.625, 0.375, 0.2007], ["Ge", 0.875, 0.125, 0.2007], ["Ge", 0.625, 0.875, 0.2007], ["Ge", 0.875, 0.625, 0.2007], ["Ge", 0.0, 0.25, 0.1606], ["Ge", 0.25, 0.0, 0.1606], ["Ge", 0.0, 0.75, 0.1606], ["Ge", 0.25, 0.5, 0.1606], ["Ge", 0.5, 0.25, 0.1606], ["Ge", 0.75, 0.0, 0.1606], ["Ge", 0.5, 0.75, 0.1606], ["Ge", 0.75, 0.5, 0.1606], ["Ge", 0.125, 0.125, 0.1204], ["Ge", 0.375, 0.375, 0.1204], ["Ge", 0.125, 0.625, 0.1204], ["Ge", 0.375, 0.875, 0.1204], ["Ge", 0.625, 0.125, 0.1204], ["Ge", 0.875, 0.375, 0.1204], ["Ge", 0.625, 0.625, 0.1204], ["Ge", 0.875, 0.875, 0.1204], ["Ge", 0.9988, 0.9978, 0.0814], ["Ge", 0.2468, 0.2558, 0.0799], ["Ge", 0.9968, 0.5019, 0.0791], ["Ge", 0.2548, 0.7497, 0.0813], ["Ge", 0.4923, 0.003, 0.0812], ["Ge", 0.7473, 0.2559, 0.0796], ["Ge", 0.5056, 0.4973, 0.0786], ["Ge", 0.7501, 0.7521, 0.0803], ["Ge", 0.1234, 0.3812, 0.0378], ["Ge", 0.3763, 0.1358, 0.0403], ["Ge", 0.1326, 0.8793, 0.0429], ["Ge", 0.3845, 0.6316, 0.0408], ["Ge", 0.6407, 0.3891, 0.0343], ["Ge", 0.8663, 0.1176, 0.0428], ["Ge", 0.6124, 0.8711, 0.0434], ["Ge", 0.8755, 0.6319, 0.038], ["Ge", 0.9968, 0.2346, 0.0052], ["Ge", 0.2248, 0.0314, 0.0037], ["Ge", 0.0341, 0.7357, 0.0033], ["Ge", 0.2479, 0.5249, 0.0013], ["Ge", 0.5254, 0.2386, 0.0018], ["Ge", 0.7182, 0.0094, 0.0055], ["Ge", 0.5112, 0.745, 0.9972], ["Ge", 0.7404, 0.5504, 0.9898], ["O", 0.8029, 0.3833, 0.8911], ["O", 0.7973, 0.2238, 0.6157], ["O", 0.5056, 0.9237, 0.7412], ["O", 0.6211, 0.6562, 0.6687], ["O", 0.0288, 0.3559, 0.5674], ["O", 0.0777, 0.1433, 0.516], ["Ba", 0.8134, 0.0007, 0.645], ["O", 0.7508, 0.1481, 0.6996], ["O", 0.4262, 0.483, 0.6941], ["O", 0.1639, 0.9869, 0.8876], ["Ba", 0.8131, 0.4248, 0.7746], ["O", 0.3491, 0.0538, 0.5631], ["O", 0.0597, 0.0233, 0.4417], ["O", 0.7029, 0.7502, 0.4465], ["O", 0.2524, 0.0138, 0.7149], ["O", 0.2427, 0.2296, 0.9236], ["O", 0.3832, 0.8466, 0.4091], ["Hf", 0.4999, 0.9719, 0.8021], ["O", 0.5995, 0.837, 0.8115], ["Ba", 0.9484, 0.0917, 0.7363], ["O", 0.3009, 0.4815, 0.9574], ["O", 0.8376, 0.7658, 0.8939], ["O", 0.7875, 0.4878, 0.7044], ["O", 0.6369, 0.3926, 0.6572], ["Hf", 0.828, 0.5796, 0.887], ["O", 0.7062, 0.1734, 0.8953], ["O", 0.0216, 0.8174, 0.7726], ["Ba", 0.514, 0.6226, 0.8113], ["O", 0.1687, 0.5512, 0.7105], ["Hf", 0.1231, 0.9275, 0.6725], ["O", 0.462, 0.1832, 0.7248], ["Ba", 0.4691, 0.9283, 0.6135], ["O", 0.6153, 0.1021, 0.7769], ["O", 0.7457, 0.9241, 0.9643], ["Hf", 0.3228, 0.5011, 0.7396], ["Hf", 0.1945, 0.4273, 0.5699], ["O", 0.1973, 0.5036, 0.6172], ["O", 0.4701, 0.2474, 0.8828], ["O", 0.1405, 0.6342, 0.9831], ["O", 0.3368, 0.8946, 0.7871], ["Ba", 0.2858, 0.6618, 0.6562], ["O", 0.0241, 0.2296, 0.8886], ["Hf", 0.877, 0.8839, 0.931], ["O", 0.6179, 0.6425, 0.9806], ["O", 0.2466, 0.9904, 0.957], ["O", 0.924, 0.2969, 0.7209], ["Hf", 0.3996, 0.231, 0.5543], ["O", 0.3649, 0.3669, 0.4048], ["Ba", 0.1269, 0.0903, 0.5862], ["Ba", 0.4935, 0.7298, 0.4688], ["Ba", 0.7209, 0.9894, 0.4834], ["O", 0.7499, 0.3409, 0.552], ["O", 0.6708, 0.0071, 0.5917], ["Ba", 0.0888, 0.4338, 0.9264], ["O", 0.9171, 0.3966, 0.6479], ["O", 0.6326, 0.3546, 0.7361], ["Hf", 0.8724, 0.3766, 0.5927], ["O", 0.2426, 0.6804, 0.4439], ["Ba", 0.251, 0.7968, 0.9247], ["O", 0.3932, 0.1608, 0.7919], ["Ba", 0.8996, 0.2775, 0.4991], ["Ba", 0.1102, 0.3485, 0.6749], ["Hf", 0.4203, 0.0052, 0.5128], ["Ba", 0.2807, 0.1802, 0.8493], ["Hf", 0.5808, 0.7719, 0.7102], ["O", 0.5337, 0.2602, 0.5891], ["O", 0.9917, 0.5571, 0.8755], ["Ba", 0.4414, 0.267, 0.6576], ["O", 0.745, 0.5824, 0.8393], ["Hf", 0.8653, 0.2261, 0.9114], ["O", 0.5403, 0.0659, 0.6635], ["Ba", 0.1405, 0.7467, 0.5032], ["Hf", 0.2834, 0.1587, 0.7476], ["Hf", 0.5323, 0.2708, 0.7741], ["Hf", 0.6094, 0.5049, 0.7015], ["Ba", 0.5175, 0.048, 0.9165], ["O", 0.3301, 0.1861, 0.4991], ["O", 0.5346, 0.4595, 0.8972], ["O", 0.978, 0.8404, 0.662], ["O", 0.1759, 0.5488, 0.5277], ["Hf", 0.098, 0.6691, 0.7505], ["O", 0.6235, 0.1199, 0.9869], ["O", 0.9327, 0.0478, 0.9231], ["O", 0.9271, 0.2804, 0.963], ["O", 0.2197, 0.6003, 0.7838], ["Hf", 0.1227, 0.1062, 0.9238], ["O", 0.4969, 0.5159, 0.446], ["Ba", 0.2968, 0.4279, 0.4767], ["O", 0.8089, 0.5379, 0.5947], ["O", 0.1002, 0.1253, 0.9874], ["Hf", 0.6007, 0.0599, 0.7145], ["O", 0.8069, 0.1108, 0.5313], ["O", 0.6388, 0.6396, 0.7457], ["O", 0.8794, 0.3704, 0.4205], ["O", 0.2584, 0.9499, 0.4912], ["O", 0.0493, 0.0871, 0.6677], ["O", 0.4426, 0.8125, 0.9599], ["O", 0.1839, 0.2444, 0.438], ["O", 0.47, 0.2786, 0.959], ["Hf", 0.3388, 0.8531, 0.7312], ["O", 0.2526, 0.3237, 0.7317], ["Ba", 0.1122, 0.4552, 0.8227], ["O", 0.7016, 0.8967, 0.705], ["Hf", 0.6869, 0.1635, 0.5691], ["O", 0.1457, 0.1353, 0.7824], ["O", 0.4257, 0.423, 0.7789], ["O", 0.9718, 0.5763, 0.7726], ["O", 0.5471, 0.1274, 0.5274], ["O", 0.6318, 0.3312, 0.8191], ["Ba", 0.1434, 0.9315, 0.8158], ["Ba", 0.5976, 0.4797, 0.5868], ["Ba", 0.8069, 0.7536, 0.7923], ["O", 0.4326, 0.8213, 0.6809], ["O", 0.7489, 0.1795, 0.444], ["O", 0.2629, 0.2644, 0.5917], ["O", 0.0046, 0.8112, 0.9603], ["O", 0.3976, 0.6803, 0.7396], ["O", 0.8171, 0.5509, 0.9475], ["O", 0.4889, 0.8554, 0.5261], ["Ba", 0.866, 0.636, 0.6557], ["O", 0.215, 0.9044, 0.6277], ["O", 0.8752, 0.8859, 0.4183], ["Hf", 0.1828, 0.105, 0.4773], ["O", 0.3678, 0.4048, 0.5441], ["Hf", 0.3876, 0.3741, 0.9147], ["O", 0.4374, 0.002, 0.8537], ["Hf", 0.7953, 0.3188, 0.6814], ["Hf", 0.6281, 0.3282, 0.8739], ["O", 0.2654, 0.4266, 0.8781], ["O", 0.5023, 0.9928, 0.4537], ["O", 0.181, 0.7917, 0.7105]]}, "definitions": "The barrier for holes is the channel's valence edge less the insulator's, and that for electrons is the insulator's conduction edge less the channel's. By our own rule, the glass's valence edge passes over one filled level for every 20 anions, which in oxides usually puts it 0.2 to 0.7 eV under the highest, and with nitrogen can put it further. Its conduction edge passes over up to as many empty levels that are spread over fewer than ten atoms.", "run_times": ["r²SCAN and HSE06 on the channel's crystal in our DFT code (8 atoms): 44 s on 16 vCPUs (Intel Xeon).", "melt, quench and vibrations of the glass with PET-MAD, 6 runs (95 atoms): 847 to 1,868 s each on 4 vCPUs (AMD EPYC, Intel Xeon).", "r²SCAN relaxation of the glass in our DFT code, 6 runs (95 atoms): 130 to 1,600 s each on 16 vCPUs (AMD EPYC, Intel Xeon).", "levels of the glass in our DFT code, once with HSE06 and twice with dielectric-dependent PBE0, 6 runs (95 atoms): 449 to 1,434 s each on 16 vCPUs (AMD EPYC, Intel Xeon).", "melt and quench of the insulator on the channel with PET-MAD, 10 runs (219 atoms): 975 to 1,292 s each on 16 vCPUs (AMD EPYC).", "r²SCAN relaxation of the stack in our DFT code, 10 runs (219 atoms): 273 to 597 s each on 16 vCPUs (AMD EPYC)."]}